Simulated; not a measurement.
{"material": "La on ZnSe(001)", "family": "semiconductors under one contact", "design": {"semiconductor": "ZnSe", "face": "(001)", "contact": "La"}, "name": "La on ZnSe(001)", "semiconductor": "ZnSe", "semiconductor_face": "(001)", "contact": "La", "contact_structure": "fcc", "contact_space_group": "Fm-3m", "spin": "none, so any magnetic order is left out", "terminating_element": null, "segregated_element": null, "method": "Periodic cells of alternating semiconductor and contact, each with two interfaces and its own orientation of the contact, which takes the strain. The learned potential PET-MAD chose each cell's endings and arrangement. Our DFT code then relaxed all but the semiconductor's middle in r²SCAN (PAW, 480 eV). A barrier joins r²SCAN's Fermi level to the bulk's HSE06 band edges through the electrostatic potential in that middle, with spin–orbit coupling in the valence edge. It and the interface energy are means of the cell's two interfaces. The interface energy is against the bulk semiconductor and the strained contact, whose strain energy is the learned potential's, at the chemical potentials given, which are in the middle of any range that is left free, and against the pure element for any added atoms. That with no reservoir has each cell at the potentials that favour it least, of those that the two crystals allow. A relaxation has settled once its forces are under 0.12 eV/Å and the next step promises under 0.03 eV, or once they are under 0.35 eV/Å and two steps have gained under 0.03 eV.", "check_against_measurements": {"summary": "The calculated electron barriers were compared with 84 published values, for cleanly laid metals and a few silicides on 16 semiconductors, and their difference between two semiconductors under one contact was 0.42 eV off (root mean square), or 0.38 eV without two partly finished cases. Diamond, SiC, GaN and ZnO were then set aside, as their barriers had been 0.6 to 1.2 eV off in separate checks of changing the contact, and on the other eleven it was 0.30 eV off, against 0.58 eV for predicting none, with barriers that were 0.16 eV too low on average, and nearly 0.4 eV on ZnS, ZnTe and CdTe. The difference between two contacts on one III–V crystal was worse than predicting none, and so was that between two nitrides or other such compounds on Si or Ge. On Ge, counting a later comparison, six of the seven contacts that were calculated under 0.35 eV measure 0.49 to 0.60. The ordered alloys, InAs, GaSb, AlSb, AlP, BP, BAs, BeTe, CdSe, the polar faces of CdS, compound contacts on any of these but Si and Ge, hole barriers, interface energies and the effect of changing the face are unchecked.", "properties": {"electron barrier": {"bar": "missed, with an error in a change of 0.42 eV, against a bar of 0.40 and 1.50 for predicting no change, once two partly finished cases are counted", "least_change_taken_as_resolved": "0.45 eV"}}, "failed": {"a barrier's change between two contacts on one III–V crystal": "an error in a change of 0.22 eV, against a bar of 0.40 and 0.17 for predicting no change", "a barrier's change between two nitrides or other such compounds on Si or Ge": "an error in a change of 0.36 eV, against a bar of 0.40 and 0.26 for predicting no change"}}, "notes": ["every interface is clean and at 0 K; the search lets the outer 3 to 4 Å of each crystal mix, which for a reactive metal can take up most or all of the contact, as that may be only 11 Å thick", "the search is short and can miss the lowest arrangement, and the barriers have no image lowering or band bending", "the k-mesh is shifted to leave out the zone's centre, so states at a band's very edge aren't sampled; a negative barrier means that the Fermi level lies in the band, and its size is rough", "VASP supplied the band edges' small steps from the k-mesh to the true extrema, and the spin–orbit shift"], "caution": "Some of these results are doubtful; see the notes after them.", "electron_barrier_eV": 0.39, "hole_barrier_eV": 1.9, "hse06_band_gap_eV": 2.29, "interface_energy_J_per_m2": -4.47, "interface_energy_with_no_reservoir_J_per_m2": -3.63, "values_are": "means over the cells", "cells_without_a_result": 0, "barrier_standard_error_eV": 0.32, "barrier_standard_error_is": "from the difference between a cell's two interfaces", "chemical_potentials_against_the_elements_eV": {"Zn": -0.85, "Se": -0.85, "La": 0.0}, "cells": [{"contact_face": "(100)", "contact_strains_percent": [-4.1, -4.1], "area_angstrom2": 64.2, "formula": "La23Se40Zn32", "electron_barrier_eV": 0.39, "hole_barrier_eV": 1.9, "interface_energy_J_per_m2": -4.47, "rough_electron_barriers_at_the_semiconductors_upper_and_lower_faces_from_the_field_in_its_middle_eV": [0.71, 0.07], "k_mesh": [4, 4, 1], "largest_force_eV_per_angstrom": 0.09, "relaxation_settled": true, "thickest_mixed_layer_angstrom": 8.3, "contact_atoms": 23, "contact_atoms_over_3.6_angstrom_from_the_semiconductors": 0, "structure_from_the_learned_potential": {"lattice_angstrom": [[8.015, 0.0, 0.0], [0.0, 8.015, 0.0], [-2.406, -1.915, 38.63]], "species": ["Se", "Zn", "Zn", "La", "Se", "Zn", "La", "La", "La", "La", "Se", "Se", "Se", "Se", "La", "La", "Zn", "La", "Se", "Se", "Se", "Se", "Zn", "Zn", "Zn", "Zn", "Se", "Se", "Se", "Se", "Zn", "Zn", "Zn", "Zn", "Se", "Se", "Se", "Se", "Zn", "Zn", "Zn", "Zn", "Se", "Se", "Se", "Se", "Zn", "Zn", "Zn", "Zn", "Se", "Se", "Se", "Se", "Zn", "Zn", "Zn", "Zn", "Se", "Se", "Se", "Se", "Zn", "Zn", "Zn", "Zn", "Se", "Se", "Se", "Se", "La", "Zn", "Zn", "Zn", "Zn", "Se", "Se", "La", "La", "La", "La", "Se", "Se", "Se", "Se", "La", "La", "La", "La", "La", "La", "La", "La", "La", "La"], "cartesian_positions_angstrom": [[4.295, 2.559, -17.907], [6.837, 7.248, -15.675], [1.57, 0.087, -16.187], [4.083, 5.94, -16.465], [1.774, 4.108, -15.598], [6.544, 4.169, -15.949], [8.011, 1.934, -14.434], [3.953, 1.994, -14.904], [1.725, 6.125, -13.451], [5.733, 5.952, -13.093], [3.738, 3.811, -12.342], [7.812, 0.019, -11.994], [7.864, 3.998, -12.025], [3.763, 0.176, -12.365], [5.799, 2.027, -10.888], [1.843, 2.002, -10.848], [4.882, 6.031, -10.183], [7.912, 6.01, -9.633], [1.987, 4.015, -8.606], [1.984, 8.006, -8.608], [6.033, 0.117, -8.498], [6.043, 3.901, -8.49], [3.976, 8.008, -7.096], [3.977, 4.018, -7.095], [0.048, 0.108, -7.046], [0.059, 3.9, -7.04], [4.005, 6.012, -5.695], [3.994, 2.005, -5.696], [0.001, 6.011, -5.741], [0.012, 2.003, -5.598], [6.011, 2.004, -4.25], [6.011, 6.011, -4.25], [2.004, 2.004, -4.25], [2.004, 6.011, -4.25], [6.011, 4.007, -2.834], [6.011, 8.014, -2.834], [2.004, 4.007, -2.834], [2.004, 8.014, -2.834], [0.0, 8.014, -1.417], [0.0, 4.007, -1.417], [4.007, 8.014, -1.417], [4.007, 4.007, -1.417], [0.0, 2.004, 0.0], [0.0, 6.011, 0.0], [4.007, 2.004, 0.0], [4.007, 6.011, 0.0], [2.004, 6.011, 1.417], [2.004, 2.004, 1.417], [6.011, 6.011, 1.417], [6.011, 2.004, 1.417], [2.004, 8.014, 2.834], [2.004, 4.007, 2.834], [6.011, 8.014, 2.834], [6.011, 4.007, 2.834], [4.007, 4.007, 4.25], [4.007, 8.014, 4.25], [0.0, 4.007, 4.25], [0.0, 0.0, 4.25], [4.022, 6.017, 5.693], [3.987, 2.0, 5.696], [0.016, 6.005, 5.609], [-0.015, 2.007, 5.713], [1.947, 6.028, 7.033], [6.104, 5.972, 7.029], [1.992, 1.965, 7.127], [5.978, 1.993, 7.12], [1.968, 7.963, 8.545], [2.151, 4.058, 8.528], [5.967, 4.036, 8.526], [6.016, 7.95, 8.536], [4.018, 6.041, 9.846], [0.596, 4.977, 10.165], [0.073, 7.47, 10.187], [6.368, 1.224, 10.909], [6.625, 3.864, 10.999], [3.79, 0.6, 11.596], [2.578, 4.808, 12.346], [1.061, 2.026, 12.194], [7.817, 6.018, 12.996], [4.846, 2.948, 13.154], [3.815, 7.068, 14.118], [6.782, 0.865, 14.405], [5.781, 4.888, 15.168], [2.566, 1.769, 14.926], [1.398, 6.031, 15.709], [8.209, 3.254, 16.144], [3.729, 5.111, 17.468], [6.759, 7.067, 16.978], [4.974, 1.727, 16.942], [1.972, 0.369, 17.66], [4.447, 7.239, 20.534], [0.772, 5.911, 19.79], [5.985, 3.994, 20.737], [3.281, 3.102, 19.624], [7.056, 1.087, 20.246]]}, "structure_relaxed_in_r2scan": {"lattice_angstrom": [[8.015, 0.0, 0.0], [0.0, 8.015, 0.0], [-2.475, -1.728, 38.9]], "species": ["Se", "Zn", "Zn", "La", "Se", "Zn", "La", "La", "La", "La", "Se", "Se", "Se", "Se", "La", "La", "Zn", "La", "Se", "Se", "Se", "Se", "Zn", "Zn", "Zn", "Zn", "Se", "Se", "Se", "Se", "Zn", "Zn", "Zn", "Zn", "Se", "Se", "Se", "Se", "Zn", "Zn", "Zn", "Zn", "Se", "Se", "Se", "Se", "Zn", "Zn", "Zn", "Zn", "Se", "Se", "Se", "Se", "Zn", "Zn", "Zn", "Zn", "Se", "Se", "Se", "Se", "Zn", "Zn", "Zn", "Zn", "Se", "Se", "Se", "Se", "La", "Zn", "Zn", "Zn", "Zn", "Se", "Se", "La", "La", "La", "La", "Se", "Se", "Se", "Se", "La", "La", "La", "La", "La", "La", "La", "La", "La", "La"], "cartesian_positions_angstrom": [[4.215, 2.382, -17.982], [6.239, 7.946, -15.744], [1.645, 0.023, -16.032], [4.103, 5.66, -16.536], [1.787, 4.087, -15.583], [6.308, 3.455, -16.473], [8.03, 2.014, -14.454], [3.906, 1.874, -14.868], [1.884, 6.115, -13.384], [5.825, 6.035, -13.252], [3.858, 3.833, -12.352], [7.893, 0.035, -12.007], [7.906, 4.042, -12.055], [3.853, 0.137, -12.243], [5.865, 2.032, -10.89], [1.918, 2.017, -10.86], [4.95, 6.054, -10.318], [7.952, 6.026, -9.664], [1.986, 4.029, -8.583], [1.976, 8.018, -8.576], [6.027, 0.077, -8.501], [6.048, 3.948, -8.496], [3.972, 8.007, -7.112], [3.983, 4.023, -7.116], [0.039, 0.108, -7.047], [0.053, 3.909, -7.047], [4.004, 6.013, -5.685], [3.999, 2.009, -5.691], [0.001, 6.015, -5.714], [0.007, 2.008, -5.598], [6.011, 2.004, -4.25], [6.011, 6.011, -4.25], [2.004, 2.004, -4.25], [2.004, 6.011, -4.25], [6.011, 4.007, -2.834], [6.011, 8.014, -2.834], [2.004, 4.007, -2.834], [2.004, 8.014, -2.834], [0.0, 8.014, -1.417], [0.0, 4.007, -1.417], [4.007, 8.014, -1.417], [4.007, 4.007, -1.417], [0.0, 2.004, 0.0], [0.0, 6.011, 0.0], [4.007, 2.004, 0.0], [4.007, 6.011, 0.0], [2.004, 6.011, 1.417], [2.004, 2.004, 1.417], [6.011, 6.011, 1.417], [6.011, 2.004, 1.417], [2.004, 8.014, 2.834], [2.004, 4.007, 2.834], [6.011, 8.014, 2.834], [6.011, 4.007, 2.834], [4.007, 4.007, 4.25], [4.007, 8.014, 4.25], [0.0, 4.007, 4.25], [0.0, 0.0, 4.25], [4.033, 6.013, 5.662], [3.996, 2.001, 5.672], [0.011, 6.005, 5.607], [-0.023, 2.007, 5.694], [1.961, 6.035, 7.028], [6.098, 5.956, 7.049], [1.996, 1.968, 7.11], [5.969, 1.982, 7.145], [2.012, 7.979, 8.51], [2.138, 4.051, 8.49], [5.968, 4.016, 8.543], [6.049, 7.939, 8.525], [4.014, 6.011, 9.84], [0.611, 4.967, 10.146], [0.164, 7.466, 10.168], [6.391, 1.143, 10.896], [6.654, 3.874, 10.994], [3.859, 0.552, 11.592], [2.669, 4.72, 12.328], [1.071, 1.998, 12.193], [7.93, 5.962, 12.969], [4.919, 2.897, 13.168], [3.982, 6.96, 14.079], [6.756, 0.765, 14.438], [5.83, 4.751, 15.33], [2.642, 1.611, 14.882], [1.535, 6.047, 15.588], [8.438, 3.213, 16.087], [3.75, 5.316, 17.678], [6.991, 7.033, 16.969], [4.925, 1.878, 17.025], [1.917, 0.302, 17.745], [4.484, 7.457, 20.455], [0.609, 5.923, 20.153], [5.508, 4.187, 21.644], [2.692, 3.041, 19.346], [7.041, 1.639, 20.278]]}}], "notes_on_the_results": {"notes": ["in cell 1 the two interfaces together are rich in the semiconductor's anions, as the search could choose among a face's endings and add atoms; a real contact with fewer to draw on could have another barrier", "in cell 1 none of the contact's atoms is clear of the semiconductor's, so the Fermi level is the reacted layer's, which needn't be a metal", "at electron barriers under 0.22 eV the Fermi level is inside r²SCAN's own conduction band, whose electrons may hold the barrier up", "in its cell the two crystals have mixed, so the interface isn't abrupt: the barrier there is that of the mixed layer found, and not of the contact's own crystal and face, and the interface energy includes the heat of that reaction, as far as this thin cell and short search let it go", "the search could add or remove atoms at the chemical potentials given, as if from a reservoir, and the interface energy includes what that gained; had the two crystals been their only source, with pure elements left over, the same cells would give −3.63 J/m², or less if those elements reacted in turn", "in cell 1 the thin contact has sheared, changed its structure or lost its order, as most atoms in its middle have left its crystal's sites, and the interface energy includes what that gained", "the calculated gap is 0.2 to 0.4 eV narrower than the measured one"]}, "run_times": ["structure search with the learned potential PET-MAD, 2 runs (95 to 141 atoms): 440 to 650 s each on 16 vCPUs (AMD EPYC, Intel Xeon).", "r²SCAN relaxation in our DFT code (95 atoms): 415 s on 16 vCPUs (AMD EPYC).", "r²SCAN single point in our DFT code (95 atoms): 774 s on 16 vCPUs (AMD EPYC)."]}